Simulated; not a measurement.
{"formula": "Ag2MoI4O14", "space_group": "C2/c", "property": "relaxed structure and ground state", "method": {"name": "LAK", "program": "VASP 6.6.1", "in_general": "The crystal is relaxed with density functional theory in VASP, a plane-wave PAW code, using LAK, a meta-GGA functional, with spin. DFT starts from a learned potential's guess (PET-MAD or PET-OMat) where that lies near the starting structure, and from the starting structure too where the guess goes far. A few collinear magnetic orders are tried wherever a moment survives, and the relaxation keeps the starting symmetry unless such an order lowers it. All this is at 0 K, for perfectly ordered crystals, without zero-point energy, spin–orbit coupling, a Hubbard U or long-range dispersion forces. VASP gives the energies, forces and stresses, and our own optimiser moves the atoms and the cell, with the stress corrected for the finite cutoff."}, "values": {"volume_Å3_per_atom": 15.47, "density_g_per_cm3": 5.33, "formation_energy_eV_per_atom": -0.747, "band_gap_eV": 2.32, "least_direct_gap_eV": 2.41, "magnetic_order": "none"}, "structure": {"cell": {"a": 12.83, "b": 5.788, "c": 17.721, "beta": 98.99}, "sites": [["Ag", "8f", 0.1716, 0.004, 0.4594], ["Mo", "4e", 0, 0.9282, 0.25], ["I", "8f", 0.0434, 0.4061, 0.5881], ["I", "8f", 0.2119, 0.4989, 0.8263], ["O", "8f", 0.0103, 0.1513, 0.8589], ["O", "8f", 0.0472, 0.3043, 0.9965], ["O", "8f", 0.1069, 0.1085, 0.256], ["O", "8f", 0.1148, 0.3703, 0.7505], ["O", "8f", 0.1252, 0.3933, 0.3899], ["O", "8f", 0.1601, 0.2566, 0.5681], ["O", "8f", 0.2376, 0.2566, 0.1223]], "relaxed_in": "LAK", "starting_structure": "a measured one from the Crystallography Open Database", "before_relaxation": {"space_group": "C2/c", "cell": {"a": 12.629, "b": 5.703, "c": 17.521, "beta": 99.78}, "sites": [["Ag", "8f", 0.1768, 0.0036, 0.461], ["Mo", "4e", 0, 0.9341, 0.25], ["I", "8f", 0.0413, 0.3962, 0.5886], ["I", "8f", 0.213, 0.4908, 0.8254], ["O", "8f", 0.0134, 0.1367, 0.8604], ["O", "8f", 0.0485, 0.3008, 0.9992], ["O", "8f", 0.1087, 0.1181, 0.2569], ["O", "8f", 0.1119, 0.3606, 0.7482], ["O", "8f", 0.127, 0.4086, 0.3911], ["O", "8f", 0.1612, 0.2468, 0.571], ["O", "8f", 0.2321, 0.2707, 0.1258]]}}, "measured": ["Measured at an unlisted temperature: a = 12.629 Å, b = 5.703 Å, c = 17.521 Å and β = 99.78° (Sun et al., Dalton Transactions, 2009; COD 7024506). The relaxed volume is 4.5% larger. In the measured cell, the relaxed fractional coordinates put every atom within 0.13 Å of its measured place."], "notes_on_the_results": {"notes": ["Relaxed Ag₂MoI₄O₁₄: space group C2/c, 42 atoms in the primitive cell, 15.47 Å³ per atom, 5.33 g/cm³", "Neighbours: Ag has 6 O at 2.44 to 2.67 Å [distorted AgO₆ trigonal prism]. Mo has 6 O (2 at 1.71, 2 at 1.97 and 2 at 2.27 Å, the nearest two 105° apart) [MoO₆ octahedron, uneven bonds, angles 77 to 105°]. I1 has 4 O (3 at 1.81 to 1.93 and 1 at 2.34 Å) [IO₃ trigonal pyramid]. I2 has 3 O (1 at 1.80, 1 at 1.81 and 1 at 1.84 Å) [IO₃ trigonal pyramid]. O1 has 1 I at 1.93 Å, 1 Mo at 1.97 Å (I–O–Mo 133°) and 1 Ag at 2.67 Å. O2 has 2 I at 1.84 and 2.34 Å and 1 Ag at 2.55 Å. O3 has 1 Mo at 1.71 Å. O4 has 1 I at 1.84 Å and 1 Mo at 2.27 Å (I–O–Mo 132°). O5 and O7 have 1 I at 1.80 to 1.81 Å and 1 Ag at 2.46 to 2.59 Å (I–O–Ag 118 to 128°). O6 has 1 I at 1.81 Å and 2 Ag at 2.44 and 2.67 Å. The shortest Ag–Ag distance is 3.65 Å.", "Formation energy: −0.747 eV per atom, from fcc Ag (space group Fm-3m), bcc Mo (space group Im-3m), solid I₂ (space group Cmce) and O₂ molecules.", "Magnetism: no moments survive from a start with parallel spins.", "Band gap (LAK): 2.32 eV, indirect, from the zone-boundary point k = (1, 0, 0) to the zone-boundary point k = (0.5, 0.5, 0). The least direct gap is 2.41 eV, at a point near k = (0.89, 0, −0.12). Here k is in the reciprocal axes of the conventional cell."]}, "run_times": {"this_calculation": ["The learned potential PET-MAD, first guess at the structure, which DFT may not use (42 atoms): 20 s on 4 vCPUs (AMD EPYC).", "VASP, LAK single point (42 atoms, 12 k-points, spin-polarised, light settings): 6.9 min on 16 vCPUs (AMD EPYC).", "The learned potential PET-OMat, finite-difference Hessian to precondition DFT's relaxation, 2 runs (42 atoms): 14 s each on 4 vCPUs (Intel Xeon).", "VASP, LAK relaxation (42 atoms, 12 k-points, 9 steps): 30 min on 16 vCPUs (AMD EPYC).", "VASP, LAK relaxation (42 atoms, 36 k-points, 3 steps): 16 min on 32 vCPUs (AMD EPYC).", "VASP, LAK single point with band energies (42 atoms, 15 k-points, bands at 84 k-points): 53 min on 16 vCPUs (Intel Xeon).", "Together these used 33 vCPU-hours."]}}